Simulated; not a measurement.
{"formula": "C12H20N2O6", "space_group": "P-1", "property": "effective masses", "method": {"name": "r²SCAN+rVV10 without spin–orbit coupling or phonons, as the bare bands' conductivity masses, averaged over each edge's carriers at 300 K", "program": "The DFT code and BoltzTraP2 26.3.1"}, "notes": ["A carrier's mass is the harmonic mean over directions.", "The distance to the next band is the least at one k-point, among the states within 0.1 eV of the edge.", "Coordinates of k are in the reciprocal axes of the conventional cell.", "The remaining notes are on the crystal's structure and ground state.", "In a crystal of molecules, the gap in r²SCAN+rVV10 was typically 35 to 45% narrower than by G₀W₀ in our tests."], "caution": "Some of these results are doubtful; see the notes after them.", "values": {"electron_mass_mₑ": 2.3, "electron_masses_by_direction_mₑ": {"at 10° from [11−1]": 1.7, "at 24° from b": 2.1, "at 27° from [1−11]": 4.1}, "electron_density_of_states_mass_mₑ": 3.5, "effective_density_of_conduction_states_at_300_K_per_cm3": 1.6e+20, "conduction_bottom_at": "near k = (0.32, 0.07, 0.23)", "distance_to_the_next_conduction_band_eV": 0.19, "hole_mass_mₑ": 5.5, "hole_masses_by_direction_mₑ": {"along [1−10]": 2.2, "at 13° from [111]": 19, "at 12° from [11−1]": 33}, "hole_density_of_states_mass_mₑ": 9.6, "effective_density_of_valence_states_at_300_K_per_cm3": 7.5e+20, "valence_top_at": "near k = (−0.2, 0.26, 0.44)", "distance_to_the_next_valence_band_eV": 0.17}, "structure": {"cell": {"a": 5.677, "b": 6.339, "c": 9.747, "alpha": 77.91, "beta": 79.32, "gamma": 70.65}, "sites": [["C", "2i", 0.0186, 0.3382, 0.2438], ["C", "2i", 0.0377, 0.8243, 0.8333], ["C", "2i", 0.1545, 0.1554, 0.0318], ["C", "2i", 0.2276, 0.411, 0.1483], ["C", "2i", 0.4168, 0.924, 0.5129], ["C", "2i", 0.4197, 0.8283, 0.3835], ["H", "2i", 0.0193, 0.9899, 0.7689], ["H", "2i", 0.067, 0.196, 0.9352], ["H", "2i", 0.0772, 0.2627, 0.3483], ["H", "2i", 0.1413, 0.5107, 0.7406], ["H", "2i", 0.2296, 0.7587, 0.8598], ["H", "2i", 0.222, 0.0154, 0.5485], ["H", "2i", 0.2885, -0.0143, 0.0345], ["H", "2i", 0.2833, 0.6382, 0.3152], ["H", "2i", 0.421, 0.3501, 0.9534], ["H", "2i", 0.473, 0.7822, 0.5984], ["O", "2i", 0.2696, 0.6988, 0.4057], ["O", "2i", 0.3308, 0.5444, 0.1721], ["O", "2i", 0.4563, 0.134, 0.7297], ["N", "2i", 0.2853, 0.3172, 0.0323]], "relaxed_in": "r²SCAN+rVV10", "starting_structure": "a measured one from the Crystallography Open Database"}, "ground_state": {"method": "r²SCAN+rVV10", "program": "dft", "energy_above_hull_meV_per_atom": 111, "magnetic_order": "none"}, "notes_on_the_results": {"notes": ["The remaining notes are on the crystal's structure and ground state.", "Its volume ends 7% smaller than in the measured structure from which it began. The calculation leaves out thermal and zero-point expansion."], "on_the_method": {"known_error": "We have no test on crystals of molecules or on bands as narrow as its holes', whose masses depend strongly on the functional, and whose real carriers often hop as small polarons."}}, "run_times": {"this_property": ["r²SCAN+rVV10 single point with band energies, 6 runs (40 atoms, 32 k-points): from 6 s (bands at 2 k-points) to 20 s (bands at 320 k-points) on 16 vCPUs (AMD EPYC), summing to 83 s.", "BoltzTraP2, band interpolation and Boltzmann transport (40 atoms, 7 bands, 442 irreducible k-points): 11 s on 4 vCPUs (AMD EPYC).", "Together these used 23 vCPU-minutes."]}}